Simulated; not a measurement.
{"formula": "La3NbO7", "space_group": "Cmcm", "property": "relaxed structure and formation energy", "method": {"name": "r²SCAN", "program": "dft", "known_error": "On oxides and halides in our tests, it missed measured formation enthalpies by 0.07 eV per atom and volumes by 1% on average. Its competing phases and elements may have used one too. Put on one zero, their energies agreed within 0.13 meV per atom in nine of ten, but about one magnetic run in fifty ended in another state."}, "notes": ["A learned potential took the relaxation's first steps, and DFT finished it. No distortion of lower symmetry was looked for, except any that an order of spins or orbitals brings, so the crystal may be unstable against one.", "The hull is built from a list of measured and predicted phases of these elements, in the same method. Most of those were relaxed by a learned potential and then loosely by DFT, which in a few left the potential's cell as it was.", "In our tests the cohesive energies of 22 transition metals missed by 0.4 eV per atom on average, and a compound carries its elements' errors in proportion.", "A label such as La1 counts that element's sites, in the structure's order.", "The formation energy is relative to double hcp La, bcc Nb and O₂ molecules.", "In a wide-gap oxide of Ti, V, Nb, Ta, Mo or W, the gap in r²SCAN is typically 0 to 15% below the measured edge of absorption, by our tests."], "values": {"formation_energy_eV_per_atom": -3.575, "energy_above_hull_meV_per_atom": 0, "cohesive_energy_eV_per_atom": 7.04, "band_gap_eV": 3.34, "gap_is_direct": false, "least_direct_gap_eV": 3.49, "density_g_per_cm3": 6.27, "volume_Å3_per_atom": 14.97, "magnetic_order": "none", "dimensions_of_bonding": 3, "is_polar": false, "nearest_neighbours_Å": {"Nb–O": 1.99, "La–O": 2.34}, "neighbours": {"La1": "8 O (4 at 2.44 and 4 at 2.77 Å) [LaO₈ cube]", "La2": "7 O at 2.34 to 2.73 Å [distorted LaO₇ pentagonal bipyramid; 2 more O at 3.55 Å]", "Nb": "6 O (4 at 1.99 and 2 at 2.01 Å) [NbO₆ octahedron]", "O1": "2 Nb at 2.01 Å (152° apart) and 2 La at 2.73 Å", "O2": "4 La (2 at 2.34 and 2 at 2.44 Å)", "O3": "1 Nb at 1.99 Å and 3 La (1 at 2.49, 1 at 2.53 and 1 at 2.77 Å)"}, "shortest_distances_of_other_pairs_Å": {"La–Nb": 3.53, "La–La": 3.82, "Nb–Nb": 3.89}, "lowest_mixture_of_other_formulas": [{"formula": "LaNbO4", "space_group": "C2/c", "share_of_atoms": 0.545, "formation_energy_eV_per_atom": -3.424, "structure_is_from": "the Materials Project"}, {"formula": "La2O3", "space_group": "P-3m1", "share_of_atoms": 0.455, "formation_energy_eV_per_atom": -3.683, "structure_is_from": "the Materials Project"}], "energy_above_that_mixture_meV_per_atom": -33}, "measured": ["Measured at an unlisted temperature, in space group Pnma: a = 7.747 Å, b = 11.149 Å and c = 7.611 Å (Kahn-Harari et al., Journal of Solid State Chemistry, 1995; COD 1001651). The relaxed volume is 0.2% larger. The relaxed crystal is more symmetric than the measured one: its cell's shape differs by strains of up to 0.8%, and its atoms are displaced by up to 0.13 Å. The measured crystal has twice as many atoms in its primitive cell.", "Measured on La3NbO7 (phase not stated): band gap 3.9 eV (powder).", "Measured: volume 15.01 Å³/atom (diffraction)."], "structure": {"cell": {"a": 11.195, "b": 7.56, "c": 7.785}, "sites": [["La", "4a", 0, 0, 0], ["La", "8g", 0.2258, 0.3004, 0.25], ["Nb", "4b", 0, 0.5, 0], ["O", "4c", 0, 0.4352, 0.25], ["O", "8g", 0.13, 0.0254, 0.25], ["O", "16h", 0.1244, 0.3148, 0.5339]], "relaxed_in": "r²SCAN", "before_relaxation": {"source": "a calculated one from the Materials Project", "space_group": "Cmcm", "cell": {"a": 11.179, "b": 7.579, "c": 7.813}, "sites": [["La", "4a", 0, 0, 0], ["La", "8g", 0.2267, 0.298, 0.25], ["Nb", "4b", 0, 0.5, 0], ["O", "4c", 0, 0.4335, 0.25], ["O", "8g", 0.1301, 0.0246, 0.25], ["O", "16h", 0.1254, 0.3128, 0.5338]]}}, "notes_on_the_results": {"notes": ["Through its 8 O, La1 shares edges with 10 La and 2 Nb. Through its 7 O, La2 shares edges with 6 La and 2 Nb, and corners with 3 La and 2 Nb. Through its 6 O, Nb shares edges with 6 La, and corners with 4 La and 2 Nb (Nb–O–Nb 152°).", "Another structure of this formula, a measured one (COD 1001651) in space group Pnma, lies 3 meV per atom below the crystal, which counts as a tie, and has nearly the same volume.", "The relaxed crystal is itself among the listed phases, one from the Materials Project, and the Materials Project or the COD lists a sample in its space group.", "No moments survive from a start with parallel spins.", "The band gap is indirect, from the zone-boundary point k = (1, 0, 0) to Γ. The least direct gap lies at a point near k = (0.67, 0, 0). Here k is in the reciprocal axes of the conventional cell."]}, "run_times": {"relaxation_and_ground_state": ["r²SCAN single point, 2 runs (22 atoms): 13 s (36 k-points, spin-polarised) and 32 s (128 k-points) on 4 vCPUs.", "r²SCAN relaxation (22 atoms, 36 k-points, 5 steps): 5 s on 16 vCPUs (AMD EPYC).", "r²SCAN single point with band energies, 2 runs (22 atoms, 36 k-points): 5 s (bands at 26 k-points) and 7 s (bands at 55 k-points) on 16 vCPUs (AMD EPYC).", "Together these used 7.5 vCPU-minutes."]}}